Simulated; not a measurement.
{"series": "Core levels of the products of the adsorption of AlEt3 on bare oxides", "what_changes": "the oxide", "about": "These values are gathered from the members' own records, and the series may have further members that aren't given here. A pair of members is compared in the methods that have both. The methods disagree on it if two put it in opposite orders, each by more than any stated margin, and it's otherwise too close to tell if one is within that margin. Signs are counted likewise. A percentage is null where the mean size is within the margin. Agreement between methods doesn't show that they're right.", "quantities": [{"quantity": "Al 2p3/2 binding energy from the clean face's vacuum level, in eV", "methods_and_checks": ["Plane-wave PAW DFT in VASP 6.6.1, as the difference of total energies with and without a core hole, corrected on a surface for the hole's periodic images. Each functional takes the same structure, which r²SCAN+rVV10 in our DFT code relaxed, mostly from a learned potential's proposal. Each element's binding energies are tied to one measured line, so the functionals' agreement on their size shows little, and it's their changes between members that test them. The runs have a frozen core, and on our test molecules r²SCAN's 2p shifts of Al, Si, P and S were on average 6 to 7% larger than all-electron PySCF's, by up to 0.6 eV, and some metals' were off by as large a share or more. A small shift whose initial- and final-state parts nearly cancel can be off by a larger one. A member with unlike atoms of an element gives the sort that its note names. Unless the quantity names an element, that atom can be of another element from one member to the next, as the one that binds comes first. Outside metals each face has its own zero, its vacuum level, so a change of binding energy between faces includes that of their potentials, and spectra wouldn't show it as it stands. Members can differ in their site and coverage, and their own records have the known errors."], "members": [{"member": "bare α-Al₂O₃(0001)", "note": "2p3/2 of Al in C2H5Al, bonded to C, and to 3 O of the surface; its sort is unchecked against measurements", "r²SCAN": 78.73, "HSE06": 78.68, "PBEsol": 78.6}, {"member": "bare Cu₂O(111)", "note": "2p3/2 of Al in C4H10Al, bonded to 2 C, and to 2 O of the surface; its sort is unchecked against measurements", "r²SCAN": 78.37, "HSE06": 78.35, "PBEsol": 78.25}, {"member": "bare β-Ga₂O₃(010)", "note": "2p3/2 of Al in C4H10Al, bonded to 2 C, and to 2 O of the surface; its sort is unchecked against measurements", "r²SCAN": 79.92, "HSE06": 79.89, "PBEsol": 79.75}], "agreement": {"margin": 0.1, "all methods": {"on_each_member's_sign": {"agree": 3, "disagree": 0}, "on_each_pair's_order": {"agree": 3, "disagree": 0}}, "HSE06 against r²SCAN": {"on_each_member's_sign": {"agree": 3, "disagree": 0}, "on_each_pair's_order": {"agree": 3, "disagree": 0}, "mean_difference": -0.0333, "mean_absolute_difference_as_percent_of_the_mean_size": 0.0, "mean_absolute_difference_in_changes_between_members_as_percent_of_their_mean_size": 1.9}, "PBEsol against r²SCAN": {"on_each_member's_sign": {"agree": 3, "disagree": 0}, "on_each_pair's_order": {"agree": 3, "disagree": 0}, "mean_difference": -0.14, "mean_absolute_difference_as_percent_of_the_mean_size": 0.2, "mean_absolute_difference_in_changes_between_members_as_percent_of_their_mean_size": 3.2}}}, {"quantity": "shift from free AlEt3's Al bonded to 3 C, in eV", "methods_and_checks": ["Plane-wave PAW DFT in VASP 6.6.1, as the difference of total energies with and without a core hole, corrected on a surface for the hole's periodic images. Each functional takes the same structure, which r²SCAN+rVV10 in our DFT code relaxed, mostly from a learned potential's proposal. Each element's binding energies are tied to one measured line, so the functionals' agreement on their size shows little, and it's their changes between members that test them. The runs have a frozen core, and on our test molecules r²SCAN's 2p shifts of Al, Si, P and S were on average 6 to 7% larger than all-electron PySCF's, by up to 0.6 eV, and some metals' were off by as large a share or more. A small shift whose initial- and final-state parts nearly cancel can be off by a larger one. A member with unlike atoms of an element gives the sort that its note names. Unless the quantity names an element, that atom can be of another element from one member to the next, as the one that binds comes first. Outside metals each face has its own zero, its vacuum level, so a change of binding energy between faces includes that of their potentials, and spectra wouldn't show it as it stands. Members can differ in their site and coverage, and their own records have the known errors."], "members": [{"member": "bare α-Al₂O₃(0001)", "note": "2p3/2 of Al in C2H5Al, bonded to C, and to 3 O of the surface; counted from free AlEt3's Al bonded to 3 C; its sort is unchecked against measurements", "r²SCAN": -0.17, "HSE06": -0.2, "PBEsol": -0.28}, {"member": "bare Cu₂O(111)", "note": "2p3/2 of Al in C4H10Al, bonded to 2 C, and to 2 O of the surface; counted from free AlEt3's Al bonded to 3 C; its sort is unchecked against measurements", "r²SCAN": -0.53, "HSE06": -0.53, "PBEsol": -0.62}, {"member": "bare β-Ga₂O₃(010)", "note": "2p3/2 of Al in C4H10Al, bonded to 2 C, and to 2 O of the surface; counted from free AlEt3's Al bonded to 3 C; its sort is unchecked against measurements", "r²SCAN": 1.02, "HSE06": 1.02, "PBEsol": 0.87}], "agreement": {"margin": 0.1, "all methods": {"on_each_member's_sign": {"agree": 3, "disagree": 0}, "on_each_pair's_order": {"agree": 3, "disagree": 0}}, "HSE06 against r²SCAN": {"on_each_member's_sign": {"agree": 3, "disagree": 0}, "on_each_pair's_order": {"agree": 3, "disagree": 0}, "mean_difference": -0.01, "mean_absolute_difference_as_percent_of_the_mean_size": 1.7, "mean_absolute_difference_in_changes_between_members_as_percent_of_their_mean_size": 1.9}, "PBEsol against r²SCAN": {"on_each_member's_sign": {"agree": 3, "disagree": 0}, "on_each_pair's_order": {"agree": 3, "disagree": 0}, "mean_difference": -0.117, "mean_absolute_difference_as_percent_of_the_mean_size": 20.3, "mean_absolute_difference_in_changes_between_members_as_percent_of_their_mean_size": 3.9}}}, {"quantity": "C 1s binding energy from the clean face's vacuum level, in eV", "methods_and_checks": ["Plane-wave PAW DFT in VASP 6.6.1, as the difference of total energies with and without a core hole, corrected on a surface for the hole's periodic images. Each functional takes the same structure, which r²SCAN+rVV10 in our DFT code relaxed, mostly from a learned potential's proposal. Each element's binding energies are tied to one measured line, so the functionals' agreement on their size shows little, and it's their changes between members that test them. The runs have a frozen core, and on our test molecules r²SCAN's 2p shifts of Al, Si, P and S were on average 6 to 7% larger than all-electron PySCF's, by up to 0.6 eV, and some metals' were off by as large a share or more. A small shift whose initial- and final-state parts nearly cancel can be off by a larger one. A member with unlike atoms of an element gives the sort that its note names. Unless the quantity names an element, that atom can be of another element from one member to the next, as the one that binds comes first. Outside metals each face has its own zero, its vacuum level, so a change of binding energy between faces includes that of their potentials, and spectra wouldn't show it as it stands. Members can differ in their site and coverage, and their own records have the known errors."], "members": [{"member": "bare α-Al₂O₃(0001)", "note": "1s of C in C2H5, bonded to 2 H and C, and to Al of the surface; its sort is unchecked against measurements", "r²SCAN": 287.55, "HSE06": 287.59, "PBEsol": 287.75}, {"member": "bare Cu₂O(111)", "note": "1s of C in C4H10Al, bonded to 3 H and C, and to Cu of the surface; its sort is unchecked against measurements", "r²SCAN": 290.29, "HSE06": 290.51, "PBEsol": 290.25}, {"member": "bare β-Ga₂O₃(010)", "note": "1s of C in C2H5, bonded to 2 H and C, and to Ga of the surface; its sort is unchecked against measurements", "r²SCAN": 289.4, "HSE06": 289.4, "PBEsol": 289.5}]}, {"quantity": "shift from free AlEt3's C bonded to 2 H, C and Al, in eV", "methods_and_checks": ["Plane-wave PAW DFT in VASP 6.6.1, as the difference of total energies with and without a core hole, corrected on a surface for the hole's periodic images. Each functional takes the same structure, which r²SCAN+rVV10 in our DFT code relaxed, mostly from a learned potential's proposal. Each element's binding energies are tied to one measured line, so the functionals' agreement on their size shows little, and it's their changes between members that test them. The runs have a frozen core, and on our test molecules r²SCAN's 2p shifts of Al, Si, P and S were on average 6 to 7% larger than all-electron PySCF's, by up to 0.6 eV, and some metals' were off by as large a share or more. A small shift whose initial- and final-state parts nearly cancel can be off by a larger one. A member with unlike atoms of an element gives the sort that its note names. Unless the quantity names an element, that atom can be of another element from one member to the next, as the one that binds comes first. Outside metals each face has its own zero, its vacuum level, so a change of binding energy between faces includes that of their potentials, and spectra wouldn't show it as it stands. Members can differ in their site and coverage, and their own records have the known errors."], "members": [{"member": "bare α-Al₂O₃(0001)", "note": "1s of C in C2H5, bonded to 2 H and C, and to Al of the surface; counted from free AlEt3's C bonded to 2 H, C and Al; its sort is unchecked against measurements", "r²SCAN": -1.81, "HSE06": -1.81, "PBEsol": -1.73}, {"member": "bare Cu₂O(111)", "note": "1s of C in C2H5, bonded to 2 H and C, and to O of the surface; counted from free AlEt3's C bonded to 2 H, C and Al; its own record has a doubt; its sort is unchecked against measurements. Its energy was slow to settle, probably as electrons drifted into a level that the hole pulls down, so every functional's value may include some or all of that transfer.", "r²SCAN": 2.4, "HSE06": 2.43, "PBEsol": 2.22}, {"member": "bare β-Ga₂O₃(010)", "note": "1s of C in C2H5, bonded to 2 H and C, and to Ga of the surface; counted from free AlEt3's C bonded to 2 H, C and Al; its sort is unchecked against measurements", "r²SCAN": 0.03, "HSE06": 0.0, "PBEsol": 0.02}], "agreement": {"margin": 0.1, "all methods": {"on_each_member's_sign": {"agree": 2, "disagree": 0, "too_close_to_tell": 1}, "on_each_pair's_order": {"agree": 3, "disagree": 0}}, "HSE06 against r²SCAN": {"on_each_member's_sign": {"agree": 2, "disagree": 0, "too_close_to_tell": 1}, "on_each_pair's_order": {"agree": 3, "disagree": 0}, "mean_difference": 0.0, "mean_absolute_difference_as_percent_of_the_mean_size": 1.4, "mean_absolute_difference_in_changes_between_members_as_percent_of_their_mean_size": 1.4}, "PBEsol against r²SCAN": {"on_each_member's_sign": {"agree": 2, "disagree": 0, "too_close_to_tell": 1}, "on_each_pair's_order": {"agree": 3, "disagree": 0}, "mean_difference": -0.0367, "mean_absolute_difference_as_percent_of_the_mean_size": 6.4, "mean_absolute_difference_in_changes_between_members_as_percent_of_their_mean_size": 6.2}}}, {"quantity": "shift from free AlEt3's C bonded to 3 H and C, in eV", "methods_and_checks": ["Plane-wave PAW DFT in VASP 6.6.1, as the difference of total energies with and without a core hole, corrected on a surface for the hole's periodic images. Each functional takes the same structure, which r²SCAN+rVV10 in our DFT code relaxed, mostly from a learned potential's proposal. Each element's binding energies are tied to one measured line, so the functionals' agreement on their size shows little, and it's their changes between members that test them. The runs have a frozen core, and on our test molecules r²SCAN's 2p shifts of Al, Si, P and S were on average 6 to 7% larger than all-electron PySCF's, by up to 0.6 eV, and some metals' were off by as large a share or more. A small shift whose initial- and final-state parts nearly cancel can be off by a larger one. A member with unlike atoms of an element gives the sort that its note names. Unless the quantity names an element, that atom can be of another element from one member to the next, as the one that binds comes first. Outside metals each face has its own zero, its vacuum level, so a change of binding energy between faces includes that of their potentials, and spectra wouldn't show it as it stands. Members can differ in their site and coverage, and their own records have the known errors."], "members": [{"member": "bare α-Al₂O₃(0001)", "note": "1s of C in C2H5Al, bonded to 3 H and C; counted from free AlEt3's C bonded to 3 H and C; its sort is unchecked against measurements", "r²SCAN": -1.47, "HSE06": -1.47, "PBEsol": -1.42}, {"member": "bare Cu₂O(111)", "note": "1s of C in C4H10Al, bonded to 3 H and C, and to Cu of the surface; counted from free AlEt3's C bonded to 3 H and C; its sort is unchecked against measurements", "r²SCAN": -0.05, "HSE06": 0.16, "PBEsol": -0.12}, {"member": "bare β-Ga₂O₃(010)", "note": "1s of C in C2H5, bonded to 3 H and C; counted from free AlEt3's C bonded to 3 H and C; its sort is unchecked against measurements", "r²SCAN": 0.08, "HSE06": 0.09, "PBEsol": 0.02}], "agreement": {"margin": 0.1, "all methods": {"on_each_member's_sign": {"agree": 1, "disagree": 1, "too_close_to_tell": 1}, "on_each_pair's_order": {"agree": 2, "disagree": 0, "too_close_to_tell": 1}}, "HSE06 against r²SCAN": {"on_each_member's_sign": {"agree": 1, "disagree": 0, "too_close_to_tell": 2}, "on_each_pair's_order": {"agree": 2, "disagree": 0, "too_close_to_tell": 1}, "mean_difference": 0.0733, "mean_absolute_difference_as_percent_of_the_mean_size": 13.8, "mean_absolute_difference_in_changes_between_members_as_percent_of_their_mean_size": 13.5}, "PBEsol against r²SCAN": {"on_each_member's_sign": {"agree": 1, "disagree": 0, "too_close_to_tell": 2}, "on_each_pair's_order": {"agree": 3, "disagree": 0}, "mean_difference": -0.0267, "mean_absolute_difference_as_percent_of_the_mean_size": 11.3, "mean_absolute_difference_in_changes_between_members_as_percent_of_their_mean_size": 7.7}}}, {"quantity": "shift from the substrate's own line, of a surface atom that the species has changed, in eV", "methods_and_checks": ["Plane-wave PAW DFT in VASP 6.6.1, as the difference of total energies with and without a core hole, corrected on a surface for the hole's periodic images. Each functional takes the same structure, which r²SCAN+rVV10 in our DFT code relaxed, mostly from a learned potential's proposal. Each element's binding energies are tied to one measured line, so the functionals' agreement on their size shows little, and it's their changes between members that test them. The runs have a frozen core, and on our test molecules r²SCAN's 2p shifts of Al, Si, P and S were on average 6 to 7% larger than all-electron PySCF's, by up to 0.6 eV, and some metals' were off by as large a share or more. A small shift whose initial- and final-state parts nearly cancel can be off by a larger one. A member with unlike atoms of an element gives the sort that its note names. Unless the quantity names an element, that atom can be of another element from one member to the next, as the one that binds comes first. Outside metals each face has its own zero, its vacuum level, so a change of binding energy between faces includes that of their potentials, and spectra wouldn't show it as it stands. Members can differ in their site and coverage, and their own records have the known errors."], "members": [{"member": "bare α-Al₂O₃(0001)", "note": "1s of surface O bonded to 3 Al, and to Al of the species; its sort is unchecked against measurements", "r²SCAN": 0.71, "HSE06": 0.72, "PBEsol": 0.66}, {"member": "bare Cu₂O(111)", "note": "2p3/2 of surface Cu bonded to 2 H and O, and to C of the species; its sort is unchecked against measurements", "r²SCAN": 0.61, "HSE06": 0.71, "PBEsol": 0.58}, {"member": "bare β-Ga₂O₃(010)", "note": "2p3/2 of surface Ga bonded to 3 O, and to C of the species; its sort is unchecked against measurements", "r²SCAN": -0.31, "HSE06": -0.37, "PBEsol": -0.25}], "agreement": {"margin": 0.1, "all methods": {"on_each_member's_sign": {"agree": 3, "disagree": 0}, "on_each_pair's_order": {"agree": 2, "disagree": 0, "too_close_to_tell": 1}}, "HSE06 against r²SCAN": {"on_each_member's_sign": {"agree": 3, "disagree": 0}, "on_each_pair's_order": {"agree": 2, "disagree": 0, "too_close_to_tell": 1}, "mean_difference": 0.0167, "mean_absolute_difference_as_percent_of_the_mean_size": 10.4, "mean_absolute_difference_in_changes_between_members_as_percent_of_their_mean_size": 15.7}, "PBEsol against r²SCAN": {"on_each_member's_sign": {"agree": 3, "disagree": 0}, "on_each_pair's_order": {"agree": 2, "disagree": 0, "too_close_to_tell": 1}, "mean_difference": -0.00667, "mean_absolute_difference_as_percent_of_the_mean_size": 8.6, "mean_absolute_difference_in_changes_between_members_as_percent_of_their_mean_size": 10.8}}}]}